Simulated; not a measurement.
{"formula": "CsLaP4O12", "space_group": "P2_1", "property": "Bader charges", "method": {"name": "r²SCAN, with Bader's analysis of the density", "program": "our DFT code", "known_error": "In our tests on over 100 crystals, our DFT code's and VASP's mean charges of an element differed by 0.01 e in the median, and by about 0.3 e at most, in perchlorates, where our DFT code's match a calculation with all the electrons."}, "notes": ["Sites are numbered by element in the order of the structure's list, and are given only where an element's atoms differ by 0.05 e or more.", "A Bader charge is not an oxidation state: in a salt it's usually smaller, and in an alloy it also counts how the atoms share the space.", "Our own script averages the atoms' charges, and gives any maximum of the density on a bond between two like atoms of a non-metal or metalloid to those atoms.", "The remaining notes are on the crystal's structure and ground state.", "The gap in r²SCAN is typically 20 to 30% too narrow, by our tests."], "structure": {"cell": {"a": 7.262, "b": 9.34, "c": 8.883, "beta": 99.41}, "sites": [["Cs", "2a", 0.173, 0.0025, 0.1777], ["La", "2a", 0.2968, 0.837, 0.6973], ["P", "2a", 0.1479, 0.4621, 0.5441], ["P", "2a", 0.1956, 0.41, 0.2278], ["P", "2a", 0.4158, 0.6111, 0.072], ["P", "2a", 0.4392, 0.2299, 0.6267], ["O", "2a", 0.0038, 0.8674, 0.8161], ["O", "2a", 0.0355, 0.8883, 0.4897], ["O", "2a", 0.1591, 0.5979, 0.6316], ["O", "2a", 0.2281, 0.4917, 0.3893], ["O", "2a", 0.2291, 0.5382, 0.1157], ["O", "2a", 0.2926, 0.3546, 0.6406], ["O", "2a", 0.3445, 0.2999, 0.2312], ["O", "2a", 0.3458, 0.0893, 0.5931], ["O", "2a", 0.3557, 0.6826, 0.924], ["O", "2a", 0.424, 0.783, 0.4676], ["O", "2a", 0.427, 0.0068, 0.9102], ["O", "2a", 0.4559, 0.7346, 0.1984]], "relaxed_in": "r²SCAN", "starting_structure": "a measured one from the Crystallography Open Database"}, "values": {"mean_charges_e": {"Cs": 0.93, "La": 2.39, "P": 3.87, "O": -1.57}, "charges_of_unlike_sites_e": {"O1": -1.55, "O2": -1.55, "O3": -1.54, "O4": -1.61, "O5": -1.61, "O6": -1.61, "O7": -1.55, "O8": -1.55, "O9": -1.54, "O10": -1.54, "O11": -1.55, "O12": -1.61}, "mean_basin_volumes_Å3": {"Cs": 38.4, "La": 18.1, "P": 2.9, "O": 17.2}}, "ground_state": {"method": "r²SCAN", "program": "our DFT code", "energy_above_hull_meV_per_atom": 0, "magnetic_order": "none"}, "notes_on_the_results": {"notes": ["The basins leave out 8% of the cell, where the density is under 0.001 electrons per bohr³."]}, "run_times": {"this_property": ["Our DFT code, r²SCAN single point with Bader charges (36 atoms, 60 k-points): 43 s on 16 vCPUs (AMD EPYC)."]}}